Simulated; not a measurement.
{"material": "amorphous Al₅₄Hf₂₆Si₁₂Y₈ oxide", "nominal_atomic_percent": {"Al": 20.07, "Hf": 9.67, "O": 62.83, "Si": 4.46, "Y": 2.97}, "how_its_cells_were_made": "The learned potential PET-MAD-S 1.6 cooled 6 melts of about 100 atoms (starting temperature 3700 to 4500 K) at 81 to 99 K/ps, with its pressure corrected to DFT's, to 45% of their starting temperature, and then to 300 K in a few ps. VASP, in r²SCAN+rVV10 without spin, then relaxed each glass's atoms and volume at 0 K. Springs kept the hot anions from pairing. So fast a quench leaves more disorder than a real glass has, and the composition may really crystallise or unmix.", "cell": "Number 3 of 6. One cell's values scatter about the glass's.", "atoms_in_the_cell": {"Al": 21, "Hf": 10, "O": 64, "Si": 4, "Y": 3}, "structure": {"method": "A learned potential's quench, last relaxed in r²SCAN+rVV10 by our DFT code.", "cubic_cell_side_angstrom": 10.473, "positions_angstrom": {"Al": [[2.55, 6.44, 7.92], [8.03, 9.63, 9.27], [9.87, 5.6, 9.35], [8.54, 3.15, 1.97], [0.77, 4.58, 6.65], [0.57, 10.18, 9.42], [2.26, 0.89, 0.99], [3.64, 3.62, 9.8], [4.91, 10.05, 5.85], [4.27, 1.07, 8.18], [6.12, 4.73, 0.75], [3.94, 2.0, 4.31], [3.19, 9.62, 3.37], [3.74, 4.46, 2.41], [2.23, 9.21, 7.36], [2.86, 8.18, 0.4], [9.57, 5.54, 3.95], [4.69, 7.15, 3.11], [9.58, 0.46, 1.22], [6.94, 6.66, 8.79], [4.91, 7.5, 5.89]], "Hf": [[1.98, 6.59, 4.77], [0.51, 2.48, 3.47], [5.45, 9.67, 1.32], [6.34, 4.68, 3.87], [0.92, 5.37, 1.49], [8.28, 2.63, 9.24], [7.57, 0.63, 6.79], [1.7, 1.69, 6.19], [7.83, 4.61, 6.6], [9.91, 7.61, 7.07]], "O": [[5.75, 6.49, 4.63], [0.38, 4.04, 10.14], [4.66, 3.38, 3.52], [4.04, 9.18, 7.13], [1.88, 9.83, 0.12], [10.47, 0.85, 4.78], [1.76, 10.09, 5.85], [2.93, 8.06, 8.86], [9.09, 4.38, 8.27], [6.07, 8.81, 5.75], [6.17, 8.32, 2.65], [6.43, 5.29, 7.83], [7.5, 0.81, 8.89], [9.73, 6.09, 0.57], [8.49, 9.42, 7.53], [4.29, 0.23, 4.38], [7.12, 4.04, 2.08], [3.63, 0.41, 1.92], [2.03, 3.8, 2.27], [8.15, 2.48, 7.04], [2.51, 0.64, 7.91], [3.68, 8.42, 2.13], [6.91, 3.61, 10.03], [1.73, 7.62, 6.56], [4.71, 10.33, 9.36], [0.63, 6.29, 3.27], [3.12, 4.98, 8.86], [5.34, 5.68, 2.24], [0.51, 3.27, 5.38], [9.9, 4.11, 2.61], [0.08, 1.46, 9.23], [2.24, 1.74, 4.05], [6.48, 0.68, 2.37], [4.61, 8.22, 10.47], [8.82, 1.99, 0.68], [8.75, 7.06, 8.85], [1.44, 9.3, 3.48], [8.82, 9.95, 2.51], [3.28, 5.88, 3.43], [0.56, 9.14, 8.08], [9.56, 9.79, 10.32], [8.73, 1.95, 3.24], [0.67, 6.0, 8.11], [6.05, 8.11, 8.38], [4.14, 6.51, 7.03], [2.07, 6.68, 0.68], [4.42, 4.02, 0.78], [5.57, 0.84, 6.87], [2.36, 2.33, 10.23], [6.13, 3.85, 5.69], [2.37, 5.09, 6.1], [4.52, 2.72, 8.62], [3.71, 8.09, 4.6], [10.43, 5.84, 5.61], [0.66, 1.18, 1.76], [8.26, 4.53, 4.61], [6.77, 6.22, 0.03], [1.28, 3.16, 7.77], [3.56, 2.37, 6.03], [8.2, 6.75, 6.29], [8.42, 6.66, 3.19], [7.09, 9.21, 0.22], [7.61, 0.14, 4.79], [9.97, 8.69, 5.23]], "Si": [[1.02, 2.78, 9.34], [0.58, 9.8, 4.74], [7.82, 0.58, 3.25], [4.61, 8.73, 8.86]], "Y": [[4.44, 4.3, 7.01], [7.73, 8.16, 4.6], [8.1, 7.48, 1.22]]}}, "density": {"method": "The volume that VASP's r²SCAN+rVV10 gave after the learned potential's quench.", "known_error": "It was 4% from the measured density (root mean square) in 45 oxide glasses and dense films.", "g_per_cm3": 5.43}, "thermal_conductivity": {"method": "Calculated by the harmonic theory of Allen and Feldman, in r²SCAN+rVV10 without spin, by our plane-wave PAW DFT code. That relaxed the cell's atoms again at its volume, to 0.003 eV/Å, and found its force constants by perturbation theory, at 500 eV and Γ. They were interpolated to 4×4×4 wavevectors, with the long-ranged forces of the Born charges. A mode's diffusivity sums its couplings to the others by the heat flux, and we gave that sum's delta function a Gaussian's standard deviation of 1.4 meV, which is four spacings of the lower half of the modes. The modes have Bose–Einstein statistics, and the structure is frozen at every temperature. Anharmonicity, the long free paths of sound waves, any electrons' heat and a film's interfaces are left out.", "known_error": "It usually reads low, and it failed its check on films. For about 55 bulk oxide glasses at room temperature, it gave a median 0.8 of the measured value, and 0.65 to 1.1 for eight in ten. About a quarter of those were measured as diffusivities, which we multiplied by our own heat capacities. For 19 oxide and nitride films the median was 0.8 too, but that range was 0.5 to 1.6, and it predicted the changes between one laboratory's films no better than assuming none. In–Zn and In–Ga–Zn oxides read 0.45 to 0.75, and no oxide of Hf or Zr could be checked. Other temperatures are nearly unchecked, and the cold values can be much lower still, as Si₃N₄'s was at 100 K.", "at_300_k_w_per_m_k": 0.95, "along_x_y_and_z_at_300_k_w_per_m_k": [0.886, 0.976, 0.987], "by_temperature_w_per_m_k": {"100 K": 0.4, "150 K": 0.597, "200 K": 0.75, "250 K": 0.865, "300 K": 0.95, "400 K": 1.06, "500 K": 1.12, "600 K": 1.16}}, "dielectric_response": {"method": "Perturbation theory in r²SCAN+rVV10 by our DFT code, on a shifted 2×2×2 mesh, with the ions' part from the harmonic modes at Γ. One soft mode can dominate that part in a cell.", "known_error": "These weren't themselves checked against measurements. In 356 oxide cells both constants were a median 2% above those of a method in VASP, whose static constant erred by about 25% against measured oxides. That one was 1.6 to 1.8 times too high for five of nine films with much La or Zr, and only 0.4 to 0.6 of the four highest measured constants, those of Nb₂O₅, SrTa₂O₆, LaLuO₃ and a bismuth borate.", "electronic_dielectric_constant": 3.38, "static_dielectric_constant": 13.8, "mean_born_charges_e": {"Al": 2.92, "Hf": 4.55, "O": -2.05, "Si": 3.33, "Y": 3.72}}, "run_times": ["r²SCAN+rVV10 relaxation, perturbation theory with a field and Allen–Feldman sums in our DFT code (102 atoms): 469 s on 16 vCPUs (AMD EPYC)."]}